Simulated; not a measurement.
{"formula": "PuHCl6", "space_group": "C2/c", "property": "Bader charges", "method": {"name": "r²SCAN+rVV10, with Bader's analysis of the density", "program": "our DFT code", "known_error": "In our tests on over 100 crystals, our DFT code's and VASP's mean charges of an element differed by 0.01 e in the median, and by about 0.3 e at most, in perchlorates, where our DFT code's match a calculation with all the electrons."}, "notes": ["A Bader charge is not an oxidation state: in a salt it's usually smaller, and in an alloy it also counts how the atoms share the space.", "Our own script averages the atoms' charges, and gives any maximum of the density on a bond between two like atoms of a non-metal or metalloid to those atoms.", "The values leave out spin–orbit coupling.", "The remaining notes are on the crystal's structure and ground state.", "A partly filled 5f shell has several states in r²SCAN, and a calculation can end in one that is up to 0.1 eV per atom above the lowest, with another gap and another ranking of the magnetic orders.", "r²SCAN puts the filled 5f levels of plutonium too high and the empty ones too low, so the real gap may be much wider than r²SCAN's, as it was by 1.5 to 2 eV in our tests of three dioxides.", "r²SCAN+rVV10 can choose the wrong magnetic order, or give one to a crystal that really has none."], "caution": "The crystal's structure or ground state is in some doubt; see the notes after the results.", "structure": {"cell": {"a": 10.114, "b": 8.893, "c": 10.029, "beta": 95.36}, "sites": [["Pu", "4c", 0.25, 0.25, 0], ["H", "4e", 0, 0.7075, 0.25], ["Cl", "8f", 0.0361, 0.3233, 0.08], ["Cl", "8f", 0.1533, 0.2939, 0.7478], ["Cl", "8f", 0.1761, 0.0129, 0.4888]], "relaxed_in": "r²SCAN+rVV10", "starting_structure": "a calculated one from the Alexandria database"}, "values": {"mean_charges_e": {"Pu": 2.26, "H": 0.43, "Cl": -0.45}, "mean_basin_volumes_Å3": {"Pu": 16.8, "H": 2.7, "Cl": 32.5}}, "ground_state": {"method": "r²SCAN+rVV10", "program": "our DFT code", "energy_above_hull_meV_per_atom": 112, "magnetic_order": "ferromagnetic", "kind_of_order_is_decided_in_this_method": false}, "notes_on_the_results": {"notes": ["The basins leave out 4% of the cell, where the density is under 0.001 electrons per bohr³.", "The remaining notes are on the crystal's structure and ground state.", "The crystal's relaxation moved far from the starting structure.", "The ground state's moments on plutonium are the spins alone, without the orbital moments that spin–orbit coupling brings. The real moments on plutonium, and their order, may be quite different, or they may vanish.", "The magnetic order is undecided, since the lowest states are too close to rank with confidence."]}, "run_times": {"this_property": ["Our DFT code, r²SCAN+rVV10 single point with Bader charges (16 atoms, 96 k-points, spin-polarised): 2.0 min on 16 vCPUs (Intel Xeon)."]}}